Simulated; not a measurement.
{"formula": "SrLa2YRu", "space_group": "P4/mmm", "property": "plasma frequency and Fermi velocity", "method": {"name": "r²SCAN", "program": "The DFT code and BoltzTraP2 26.3.1", "known_error": "In our tests on 28 metals, its plasma frequencies missed the measured ones by 13% in the median and were mostly too high, most of all in the magnets Fe and FeSn, at 1.7 and 2.6 times the measured."}, "notes": ["BoltzTraP2 interpolated the bands from 720 irreducible k-points. The sums over the Fermi surface are at 300 K, without spin–orbit coupling. The plasma frequency is Drude's, unscreened. All electrons are taken to have one mean free path λ, which isn't calculated. Correlations that make electrons heavier are left out."], "values": {"plasma_frequency_eV": 2.82, "rms_fermi_velocity_1e5_m_per_s": 3.54, "resistivity_times_mean_free_path_1e-16_ohm_m2": 22.8, "lowest_plasma_frequency_eV": 2.49, "highest_plasma_frequency_eV": 2.97, "resistivity_times_mean_free_path_along_best_axis_1e-16_ohm_m2": 21.1, "resistivity_times_mean_free_path_along_worst_axis_1e-16_ohm_m2": 27.1}, "structure": {"cell": {"a": 5.62, "c": 5.69}, "sites": [["Sr", "1a", 0, 0, 0], ["La", "2e", 0, 0.5, 0.5], ["Y", "1c", 0.5, 0.5, 0], ["Ru", "1d", 0.5, 0.5, 0.5]], "relaxed_in": "r²SCAN", "starting_structure": "a calculated one from the Alexandria database"}, "ground_state": {"method": "r²SCAN", "program": "dft", "energy_above_hull_meV_per_atom": 79, "magnetic_order": "none"}, "notes_on_the_results": {"notes": ["The plasma frequency is 2.97 eV in the ab plane and 2.49 along c, with a root mean square of 2.82. On their own k-mesh, these sums have 0.87 states per eV and atom at the Fermi level.", "The resistivity times λ is 21.1 × 10⁻¹⁶ Ω m² in the ab plane and 27.1 along c, with a harmonic mean of 22.8."]}, "run_times": {"this_property": ["r²SCAN single point with band energies, 2 runs (5 atoms, 250 k-points): 14 s (bands at 50 k-points) and 17 s (bands at 120 k-points) on 4 vCPUs (AMD EPYC).", "r²SCAN single point with band energies, 5 runs (5 atoms, 250 k-points): from 10 s (bands at 320 k-points) to 21 s (bands at 720 k-points) on 16 vCPUs (AMD EPYC), summing to 63 s.", "BoltzTraP2, band interpolation and Boltzmann transport, 4 runs (5 atoms, 6 bands): from 3 s (50 irreducible k-points) to 8 s (720 irreducible k-points) on 4 vCPUs (AMD EPYC), summing to 18 s.", "Together these used 20 vCPU-minutes."]}}